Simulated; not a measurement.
{"formula": "Mn2TiS6", "space_group": "P-3m1", "property": "refractive index and optical absorption", "method": {"name": "r²SCAN+rVV10 by independent particles, moved to HSE06's gap, without excitons, local fields, phonons or spin–orbit coupling", "program": "dft", "known_error": "We have no test on magnets, and in our tests on 54 other crystals with direct gaps over 1.2 eV, it missed the refractive index measured below the gap by 3% on average."}, "notes": ["In a magnet one shift for all transitions is crude, and those within an ion's own shell, which colour many such crystals, are missing. Local fields would lower the index and the absorption most for light polarised perpendicular to its layers. In our tests on four layered semiconductors, that index less the one within the layers was 0.2 to 0.6 too high, so a large birefringence may be half the real one, and a small one many times too small or of the wrong sign.", "HSE06 can hold up moments and open a false gap in a compound that is really a metal, as many with one d electron or a mixed valence are.", "The onsets share the error of HSE06's gap. In our tests on 44 magnetic insulators of 3d metals, HSE06 missed the measured gap, mostly an edge of absorption, by 0.7 eV on average, and was usually too wide.", "The remaining notes are on the crystal's structure and ground state.", "r²SCAN+rVV10 can choose the wrong magnetic order, or give one to a crystal that really has none."], "caution": "The crystal's structure or ground state is in some doubt; see the notes after the results.", "structure": {"cell": {"a": 3.378, "c": 16.935}, "sites": [["Mn", "2c", 0, 0, 0.3349], ["Ti", "1a", 0, 0, 0], ["S", "2d", "1/3", "2/3", 0.0838], ["S", "2d", "1/3", "2/3", 0.4115], ["S", "2d", "1/3", "2/3", 0.7418]], "relaxed_in": "r²SCAN+rVV10", "starting_structure": "a calculated one, made by putting other elements into a structure from the Materials Project or the Crystallography Open Database and relaxing it with the learned potential PET-OMat"}, "values": {"refractive_index_at_long_wavelengths": 3.87, "electronic_permittivity": 15.0, "refractive_index_at_589_nm": 4.56, "refractive_index_at_589_nm_by_polarisation": {"across c": 5.03, "along c": 3.47}, "birefringence_at_long_wavelengths": 0.823, "birefringence_at_589_nm": 1.56, "abbe_number": null, "onset_of_direct_absorption_at_1_per_μm_eV": 0.99, "onset_above_band_gap_eV": 0.52, "onset_of_direct_absorption_at_10_per_μm_eV": 1.34, "direct_absorption_at_589_nm_per_μm": 47, "efficiency_of_an_ideal_solar_cell_0.5_μm_thick_by_direct_absorption_percent": 9.0}, "ground_state": {"method": "r²SCAN+rVV10", "program": "dft", "energy_above_hull_meV_per_atom": 1, "magnetic_order": "ferromagnetic", "kind_of_order_is_decided_in_this_method": false}, "notes_on_the_results": {"notes": ["Every transition is moved up by 0.38 eV, which makes the least direct gap 0.98 eV, as in HSE06. The band gap in HSE06 is 0.46 eV, and without phonons nothing is absorbed between the two.", "The transition across r²SCAN+rVV10's least direct gap, at Γ, is allowed: its Kane energy 2|p|²/m is 3.72 eV, as a mean over polarisations (5.6 across c and 0.00 along c). Several states lie at each end, and the Kane energy is summed over those at one end.", "Some polarisation reaches 1 per μm at 0.98 eV, and at 1.18 eV all of them do, a spread of 0.20 eV. By axis, it is first reached at 0.98 eV across c and 1.18 eV along c.", "Up to 8 eV, the mean ε₂, smoothed, has a peak of 20 at 2.2 eV.", "Light of 589 nm lies above the direct gap, so the index there is the real part of a complex one, which we haven't tested and which can change fast with the wavelength. The mean index doesn't rise from 656 nm to 486, where it is 4.66 and 3.04, so it has no Abbe number.", "Sunlight (AM1.5G) offers 66.8 mA/cm² above the band gap of 0.46 eV, of which a film 500 nm thick on a mirror, with no reflection at its front, absorbs 48.9 by direct transitions. With only the radiative loss of a perfect absorber with that gap, a film's efficiency would be 9.0%. With so indirect a gap a real film also absorbs with a phonon's help, as silicon does, and could be far more efficient.", "The remaining notes are on the crystal's structure and ground state.", "The crystal's relaxation moved far from the starting structure.", "The magnetic order is undecided, since the lowest states are too close to rank with confidence.", "Calculated moments can open a gap as narrow as this crystal's in one that is really a metal, as r²SCAN's do in TaSe₂, though a real gap may also be wider."]}, "run_times": {"this_property": ["HSE06 single point with band energies, 2 runs (9 atoms, 36 k-points, spin-polarised): 14 s (bands at 5 k-points) and 17 s (bands at 3 k-points) on 16 vCPUs (AMD EPYC).", "PBEsol+U single point, 6 runs (9 atoms, 25 k-points, spin-polarised): 5 to 7 s each on 4 vCPUs (AMD EPYC), summing to 39 s.", "PBEsol+U search for the lowest filling of the orbitals (9 atoms, 25 k-points, spin-polarised, light settings): 38 s on 4 vCPUs (AMD EPYC).", "HSE06 single point with band energies (9 atoms, 36 k-points, bands at 5 k-points, spin-polarised): 61 s on 16 vCPUs (AMD EPYC).", "r²SCAN+rVV10 single point with independent-particle optics, 2 runs (9 atoms, 288 k-points, spin-polarised): 38 s (1 k-point for the optics, 28 empty bands) and 7.2 min (49 empty bands) on 4 vCPUs (AMD EPYC).", "Together these used 61 vCPU-minutes."]}}